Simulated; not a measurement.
{"material": "CuAu(101) on WB(110) (α-MoB structure)", "family": "metal films on borides", "design": {"metal": "CuAu(101)", "substrate": "WB(110)"}, "interface": "CuAu(101) on WB(110) (α-MoB structure)", "metal_structure": "L1₀", "model": "A clean film on a clean face, at 0 K. It is strained to a common cell with at least six of its atoms to a layer, and never to a smaller one or a multiple of that, even where the two lattices match, so it usually meets the face at many different sites. The work of adhesion is the work to part them, or twice the metal's surface energy if that is less. The contact angle follows from it by the Young–Dupré equation.", "method": "r²SCAN+rVV10 with PAW at 450 eV, in the DFT code. The learned potential PET-MAD searched for the face's reconstruction and the film's placing, and DFT relaxed the lowest that it found, with the ceramic's lower half held and the film's outer layers rigid. There is no dipole correction. Each material's crystal and surface energy, and an insulator's band edges, were calculated once beforehand, and aren't among this design's timed runs.", "check_against_measurements": {"summary": "The work of adhesion was compared with published wetting, mostly read at second hand (Samsonov 1973, Passerone 2006 and 2007, and others). Nearly all is of liquid drops, whose works were divided by 0.78, the median ratio of the liquids' measured tensions to the calculated surface energies. On 18 pairs, changes were 1.21 J/m² off, against 1.36 for predicting none. All 18 were calculated to wet fully, though 13 were measured at over 90°, perhaps on oxidised faces. Each value is then twice the metal's surface energy, whatever the substrate. With one disputed pair, Cu on TiB₂, the method is no better than predicting no change. The height is unchecked. Those pairs are all on TiB₂, ZrB₂ and HfB₂, so the other borides are unchecked, as are films of Sb, Bi and compounds.", "properties": {"work of adhesion": {"bar": "missed, with an error in a change of 1.21 J/m² where at most 0.45 was allowed, and 55% of signs right where 80% were needed", "least_change_taken_as_resolved": "1.3 J/m²"}}}, "warnings": ["The film is perfectly ordered, and none of its elements is let gather at a face. Its contact angle is only formal."], "work_of_adhesion_J_per_m2": 2.52, "work_to_part_J_per_m2": 2.52, "work_to_part_before_sides_relax_J_per_m2": 2.96, "work_to_part_by_PET_MAD_J_per_m2": 1.95, "given_back_as_sides_relax_J_per_m2": {"film": 0.24, "ceramic": 0.21}, "contact_angle_degrees": 38, "metal_surface_energy_J_per_m2": 1.41, "ceramic_surface_energy_mean_of_both_faces_J_per_m2": 2.87, "first_layer_above_highest_ceramic_atom_angstrom": 1.89, "first_layer_to_nearest_ceramic_atom": {"Au–W": {"least_angstrom": 2.73, "mean_angstrom": 2.83, "film_atoms": 6, "film_atoms_near_the_least": 6, "near_means_within_angstrom": 0.35}, "Au–B": {"least_angstrom": 2.31, "mean_angstrom": 2.56, "film_atoms": 6, "film_atoms_near_the_least": 4, "near_means_within_angstrom": 0.35}, "Cu–W": {"least_angstrom": 2.55, "mean_angstrom": 2.76, "film_atoms": 6, "film_atoms_near_the_least": 4, "near_means_within_angstrom": 0.35}, "Cu–B": {"least_angstrom": 2.22, "mean_angstrom": 2.49, "film_atoms": 6, "film_atoms_near_the_least": 4, "near_means_within_angstrom": 0.35}}, "in_the_top_angstrom_of_a_cell_of_the_bare_face": "4 B and 2 W", "area_angstrom2": 74.5, "film_principal_strains": [-0.0119, -0.0262], "angle_as_laid_between_film_shortest_in_plane_bond_and_face_shortest_repeat_degrees": 32.5, "k_mesh": [6, 2, 1], "crystals": ["WB is indexed in I41/amd, with a = 3.124 Å, c = 16.869 Å, as DFT relaxed it. It started from the Crystallography Open Database's entry 9008954, which PET-MAD relaxed first.", "CuAu is indexed in P4/mmm, with a = 2.845 Å, c = 3.533 Å, as DFT relaxed it. It started from the Crystallography Open Database's entry 9004223, which PET-MAD relaxed first."], "structure_relaxed_by_PET_MAD": {"cell_angstrom": [[-1.119, 4.273, 0.0], [-16.319, -4.273, 0.0], [0.0, 0.0, 27.58]], "elements": ["W", "W", "W", "W", "B", "B", "B", "B", "W", "W", "W", "W", "B", "B", "B", "B", "W", "W", "W", "W", "B", "B", "B", "B", "W", "W", "W", "W", "B", "B", "B", "B", "W", "W", "W", "W", "B", "B", "B", "B", "W", "W", "W", "W", "B", "B", "B", "B", "W", "W", "W", "W", "B", "B", "B", "B", "W", "W", "W", "W", "B", "B", "B", "B", "Cu", "Cu", "Cu", "Cu", "Cu", "Cu", "Au", "Au", "Au", "Au", "Au", "Au", "Cu", "Cu", "Cu", "Cu", "Cu", "Cu", "Au", "Au", "Au", "Au", "Au", "Au", "Cu", "Cu", "Cu", "Cu", "Cu", "Cu", "Au", "Au", "Au", "Au", "Au", "Au", "Cu", "Cu", "Cu", "Cu", "Cu", "Cu", "Au", "Au", "Au", "Au", "Au", "Au"], "positions_angstrom": [[-8.173, 1.287, 5.686], [-15.772, -2.986, 5.686], [-1.662, 2.989, 5.686], [-9.262, -1.284, 5.686], [-1.749, 0.703, 5.5], [-10.468, 0.703, 5.5], [-6.967, -0.702, 5.501], [-15.686, -0.702, 5.501], [-5.532, 0.845, 6.635], [-13.131, -3.428, 6.635], [-4.306, 3.43, 6.636], [-11.905, -0.843, 6.636], [-3.267, 1.396, 6.113], [-11.986, 1.396, 6.113], [-5.445, -1.394, 6.105], [-14.164, -1.394, 6.105], [-7.615, -0.868, 7.755], [-16.333, -0.868, 7.755], [-1.105, 0.868, 7.755], [-9.824, 0.868, 7.755], [-2.363, 2.806, 7.761], [-9.963, -1.468, 7.761], [-7.475, 1.467, 7.761], [-15.075, -2.806, 7.761], [-4.945, -1.295, 8.805], [-13.664, -1.295, 8.805], [-3.774, 1.295, 8.805], [-11.374, -2.978, 8.805], [-2.549, -0.668, 8.805], [-11.268, -0.668, 8.805], [-6.17, 0.668, 8.805], [-13.769, -3.606, 8.805], [-8.14, 1.278, 9.949], [-15.74, -2.984, 9.982], [-1.696, 2.989, 9.968], [-9.301, -1.288, 9.948], [-1.798, 0.677, 9.99], [-10.529, 0.674, 9.956], [-6.917, -0.684, 9.964], [-15.631, -0.668, 9.971], [-5.489, 0.851, 10.984], [-13.088, -3.394, 10.994], [-4.351, 3.404, 10.991], [-11.947, -0.856, 10.992], [-3.094, 1.463, 11.021], [-11.815, 1.48, 11.013], [-6.738, 2.788, 10.996], [-14.344, -1.456, 11.013], [-7.574, -0.879, 12.119], [-16.273, -0.832, 12.161], [-1.139, 0.85, 12.198], [-9.853, 0.842, 12.112], [-2.39, 2.809, 12.222], [-9.902, -1.445, 12.296], [-7.54, 1.402, 12.32], [-15.118, -2.815, 12.35], [-6.075, 2.978, 13.1], [-13.616, -1.232, 13.107], [-3.865, 1.238, 13.115], [-11.377, -2.983, 13.129], [-3.757, 3.577, 13.24], [-11.235, -0.712, 13.251], [-6.194, 0.666, 13.253], [-13.742, -3.507, 13.262], [-11.905, 2.69, 15.292], [-14.613, 1.714, 15.311], [-17.405, 1.067, 15.218], [-19.926, 0.556, 15.275], [-22.829, 0.016, 15.317], [-25.556, -0.784, 15.178], [-13.855, 4.257, 15.584], [-16.597, 3.518, 15.21], [-19.169, 2.91, 14.456], [-21.926, 2.428, 15.515], [-24.798, 1.732, 15.302], [-27.478, 0.958, 14.971], [-12.341, 4.512, 17.641], [-15.212, 3.738, 17.673], [-17.893, 3.025, 17.443], [-20.504, 2.365, 17.634], [-23.32, 1.665, 17.618], [-26.05, 0.926, 17.491], [-13.213, 1.993, 17.609], [-15.958, 1.241, 17.541], [-18.638, 0.542, 17.551], [-21.368, -0.106, 17.616], [-24.105, -0.824, 17.571], [-26.797, -1.566, 17.511], [-11.76, 2.005, 19.864], [-14.48, 1.293, 19.864], [-17.2, 0.58, 19.864], [-19.92, -0.132, 19.864], [-22.639, -0.844, 19.864], [-25.359, -1.556, 19.864], [-13.68, 3.785, 19.864], [-16.4, 3.073, 19.864], [-19.119, 2.361, 19.864], [-21.839, 1.649, 19.864], [-24.559, 0.936, 19.864], [-27.278, 0.224, 19.864], [-12.2, 3.686, 22.08], [-14.92, 2.974, 22.08], [-17.64, 2.262, 22.08], [-20.36, 1.549, 22.08], [-23.08, 0.837, 22.08], [-25.799, 0.125, 22.08], [-13.001, 1.193, 22.08], [-15.721, 0.481, 22.08], [-18.44, -0.231, 22.08], [-21.16, -0.943, 22.08], [-23.88, -1.656, 22.08], [-26.6, -2.368, 22.08]]}, "structure_relaxed_by_DFT": {"cell_angstrom": [[-1.119, 4.273, 0.0], [-16.319, -4.273, 0.0], [0.0, 0.0, 27.58]], "elements": ["W", "W", "W", "W", "B", "B", "B", "B", "W", "W", "W", "W", "B", "B", "B", "B", "W", "W", "W", "W", "B", "B", "B", "B", "W", "W", "W", "W", "B", "B", "B", "B", "W", "W", "W", "W", "B", "B", "B", "B", "W", "W", "W", "W", "B", "B", "B", "B", "W", "W", "W", "W", "B", "B", "B", "B", "W", "W", "W", "W", "B", "B", "B", "B", "Cu", "Cu", "Cu", "Cu", "Cu", "Cu", "Au", "Au", "Au", "Au", "Au", "Au", "Cu", "Cu", "Cu", "Cu", "Cu", "Cu", "Au", "Au", "Au", "Au", "Au", "Au", "Cu", "Cu", "Cu", "Cu", "Cu", "Cu", "Au", "Au", "Au", "Au", "Au", "Au", "Cu", "Cu", "Cu", "Cu", "Cu", "Cu", "Au", "Au", "Au", "Au", "Au", "Au"], "positions_angstrom": [[-8.173, 1.287, 5.686], [-15.772, -2.986, 5.686], [-1.662, 2.989, 5.686], [-9.262, -1.284, 5.686], [-1.749, 0.703, 5.5], [-10.468, 0.703, 5.5], [-6.967, -0.702, 5.501], [-15.686, -0.702, 5.501], [-5.532, 0.845, 6.635], [-13.131, -3.428, 6.635], [-4.306, 3.43, 6.636], [-11.905, -0.843, 6.636], [-3.267, 1.396, 6.113], [-11.986, 1.396, 6.113], [-5.445, -1.394, 6.105], [-14.164, -1.394, 6.105], [-7.615, -0.868, 7.755], [-16.333, -0.868, 7.755], [-1.105, 0.868, 7.755], [-9.824, 0.868, 7.755], [-2.363, 2.806, 7.761], [-9.963, -1.468, 7.761], [-7.475, 1.467, 7.761], [-15.075, -2.806, 7.761], [-4.945, -1.295, 8.805], [-13.664, -1.295, 8.805], [-3.774, 1.295, 8.805], [-11.374, -2.978, 8.805], [-2.549, -0.668, 8.805], [-11.268, -0.668, 8.805], [-6.17, 0.668, 8.805], [-13.769, -3.606, 8.805], [-8.155, 1.275, 9.946], [-15.753, -2.989, 9.976], [-1.687, 2.99, 9.972], [-9.29, -1.289, 9.948], [-1.795, 0.677, 9.979], [-10.524, 0.676, 9.953], [-6.926, -0.692, 9.953], [-15.639, -0.675, 9.963], [-5.494, 0.84, 10.976], [-13.087, -3.397, 10.984], [-4.361, 3.401, 10.979], [-11.95, -0.856, 10.983], [-3.107, 1.467, 11.003], [-11.822, 1.479, 10.991], [-6.735, 2.78, 10.973], [-14.336, -1.464, 10.988], [-7.569, -0.86, 12.104], [-16.26, -0.818, 12.144], [-1.165, 0.828, 12.158], [-9.87, 0.828, 12.116], [-2.4, 2.8, 12.254], [-9.879, -1.446, 12.355], [-7.582, 1.4, 12.39], [-15.145, -2.823, 12.386], [-6.075, 2.962, 13.082], [-13.612, -1.251, 13.084], [-3.876, 1.219, 13.1], [-11.397, -2.984, 13.103], [-3.754, 3.572, 13.259], [-11.234, -0.707, 13.27], [-6.212, 0.649, 13.274], [-13.762, -3.534, 13.275], [-11.893, 2.648, 15.232], [-14.573, 1.704, 15.26], [-17.373, 1.078, 15.14], [-19.859, 0.542, 15.18], [-22.81, 0.02, 15.254], [-25.523, -0.834, 15.051], [-13.819, 4.247, 15.546], [-16.566, 3.535, 15.182], [-19.128, 2.915, 14.446], [-21.896, 2.449, 15.464], [-24.776, 1.69, 15.272], [-27.453, 0.904, 15.007], [-12.337, 4.573, 17.58], [-15.23, 3.791, 17.591], [-17.908, 3.073, 17.377], [-20.489, 2.423, 17.556], [-23.326, 1.725, 17.546], [-26.058, 0.983, 17.444], [-13.215, 2.039, 17.533], [-15.968, 1.293, 17.464], [-18.639, 0.586, 17.486], [-21.368, -0.043, 17.513], [-24.116, -0.77, 17.475], [-26.8, -1.502, 17.428], [-11.764, 2.024, 19.763], [-14.484, 1.311, 19.763], [-17.203, 0.599, 19.763], [-19.923, -0.113, 19.763], [-22.643, -0.825, 19.763], [-25.363, -1.538, 19.763], [-13.683, 3.804, 19.763], [-16.403, 3.092, 19.763], [-19.123, 2.38, 19.763], [-21.843, 1.668, 19.763], [-24.562, 0.955, 19.763], [-27.282, 0.243, 19.763], [-12.204, 3.705, 21.979], [-14.924, 2.993, 21.979], [-17.644, 2.28, 21.979], [-20.363, 1.568, 21.979], [-23.083, 0.856, 21.979], [-25.803, 0.144, 21.979], [-13.004, 1.212, 21.979], [-15.724, 0.5, 21.979], [-18.444, -0.212, 21.979], [-21.164, -0.925, 21.979], [-23.884, -1.637, 21.979], [-26.603, -2.349, 21.979]]}, "run_times": ["search of a film's placings with PET-MAD (112 atoms): 102 s on 16 vCPUs (Intel Xeon).", "r²SCAN+rVV10 relaxation of a slab, 5 runs (48 to 112 atoms): 85 to 868 s each on 16 vCPUs (Intel Xeon)."]}